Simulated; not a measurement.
{"formula": "Ca2MgPd", "space_group": "P4/mmm", "property": "relaxed structure and formation energy", "method": {"name": "r²SCAN", "program": "dft", "known_error": "On alloys and other crystals with few anions or none in our tests, it missed measured formation enthalpies by 0.05 eV per atom and volumes by 1.5% on average. Its competing phases and elements may have used any of our builds. Put on one zero, their energies agreed within 0.13 meV per atom in nine of ten, but about one magnetic run in fifty ended in another state."}, "notes": ["A learned potential took the relaxation's first steps, and DFT finished it. No distortion of lower symmetry was looked for, except any that an order of spins or orbitals brings, so the crystal may be unstable against one.", "The hull is built from a list of measured and predicted phases of these elements, in the same method. Most of those were relaxed by a learned potential and then loosely by DFT, which in a few left the potential's cell as it was.", "In our tests the cohesive energies of 22 transition metals missed by 0.4 eV per atom on average, and a compound carries its elements' errors in proportion.", "The states at the Fermi level are averaged over about 0.1 eV.", "The formation energy is relative to fcc Ca, hcp Mg and fcc Pd (ferromagnetic in r²SCAN, unlike the real metal; the moments lower that metal by about 10 meV per Pd atom).", "Our list of phases has no other structure of this formula, so none was compared."], "values": {"formation_energy_eV_per_atom": -0.367, "energy_above_hull_meV_per_atom": 95, "cohesive_energy_eV_per_atom": 2.86, "band_gap_eV": 0.0, "states_at_fermi_level_per_eV_per_atom": 0.69, "unenhanced_sommerfeld_coefficient_mJ_per_K2_per_mol_of_atoms": 1.62, "density_g_per_cm3": 3.33, "volume_Å3_per_atom": 26.28, "magnetic_order": "none", "dimensions_of_bonding": 3, "is_polar": false, "nearest_neighbours_Å": {"Ca–Pd": 3.05, "Ca–Mg": 3.49}, "neighbours": {"Ca": "4 Pd at 3.05 Å, 5 Ca (1 at 3.38 and 4 at 3.58 Å) and 4 Mg at 3.49 Å", "Mg": "8 Ca at 3.49 Å and 4 Mg at 3.58 Å", "Pd": "8 Ca at 3.05 Å [cube]"}, "shortest_distances_of_other_pairs_Å": {"Pd–Pd": 3.58}, "lowest_mixture_of_other_formulas": [{"formula": "Ca5Pd2", "space_group": "C2/c", "share_of_atoms": 0.438, "formation_energy_eV_per_atom": -0.484, "structure_is_from": "the Materials Project"}, {"formula": "CaMgPd", "space_group": "Pnma", "share_of_atoms": 0.375, "formation_energy_eV_per_atom": -0.6, "structure_is_from": "the Materials Project"}, {"formula": "CaMg2", "space_group": "P6_3/mmc", "share_of_atoms": 0.188, "formation_energy_eV_per_atom": -0.131, "structure_is_from": "the Materials Project"}], "energy_above_that_mixture_meV_per_atom": 95}, "structure": {"cell": {"a": 3.583, "c": 8.188}, "sites": [["Ca", "2g", 0, 0, 0.2937], ["Mg", "1c", 0.5, 0.5, 0], ["Pd", "1d", 0.5, 0.5, 0.5]], "relaxed_in": "r²SCAN", "before_relaxation": {"source": "a calculated one from the Alexandria database", "space_group": "P4/mmm", "cell": {"a": 3.658, "c": 7.859}, "sites": [["Ca", "2g", 0, 0, 0.2868], ["Mg", "1c", 0.5, 0.5, 0], ["Pd", "1d", 0.5, 0.5, 0.5]]}}, "notes_on_the_results": {"notes": ["No lower state came from starting with parallel or opposed spins."]}, "run_times": {"relaxation_and_ground_state": ["The learned potential PET-MAD, first guess at the structure, which DFT may not use (4 atoms): 18 s on 4 vCPUs (Intel Xeon).", "r²SCAN single point, 11 runs: from 5 s (4 atoms, 294 k-points, spin-polarised, light settings) to 21 s (8 atoms, 192 k-points, spin-polarised, light settings) on 4 vCPUs (AMD EPYC), summing to 1.8 min.", "r²SCAN relaxation (4 atoms, 384 k-points, 5 steps): 8 s on 4 vCPUs (AMD EPYC).", "r²SCAN relaxation (4 atoms, 2,028 k-points, 5 steps): 14 s on 16 vCPUs (AMD EPYC).", "r²SCAN single point with band energies (4 atoms, 432 k-points, bands at 205 k-points): 10 s on 4 vCPUs (AMD EPYC).", "Together these used 13 vCPU-minutes."]}}